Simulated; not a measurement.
{"step": "CH3CH2CHC* → CH3CHCHC* + H*", "face": "RuAl(100)", "about": "Part of a network of reactions for the thermal atomic layer deposition of RuAl on itself. The slab was cut from the crystal at rev-vdW-DF2's lattice (a = 2.993 Å), and is 8.8 Å thick, with its lowest 57% of atoms held and Al outermost. In rev-vdW-DF2 it had the lowest surface energy of 8 endings of 5 low-index faces that aren't polar, each in its smallest cell, at chemical potentials midway between those of the film's equilibria with its two neighbouring solids. In rev-vdW-DF2's tests of this slab with Cl, CO and an adatom, a finer k-mesh than the energies' moved an energy of adsorption by up to 0.02 eV (0.9%), a wider cell (where the site was the same) by 0.02 eV (0.9%), and more held layers by 0.02 eV (1.2%), where the percentages are of those energies' mean size.", "method": "Plane-wave PAW DFT in our DFT code. rev-vdW-DF2 made the structures and vibrations, from starts that learned potentials proposed, and r²SCAN+rVV10, optB88-vdW and RPBE are single points on those structures. optB88-vdW is close kin to rev-vdW-DF2, so their agreement shows little, and RPBE has no dispersion, so it binds large fragments too weakly. A star marks what is adsorbed. Each fragment is alone in its cell on a clean face, where a film that grows is crowded and rough. Energies are electronic, with no zero-point energy unless they say so. The slab is Al48Ru36, with its lowest 48 atoms held, in a cell of 1.07 nm² by 27.5 Å, with a dipole correction. Its k-mesh is 2×2 shifted for structures and 3×3 for energies, which are extrapolated from a Gaussian smearing of 0.2 eV. Each energy had a search for lower electronic states. rev-vdW-DF2's also tested for a magnet, and the other methods have spin only where it found one. Wavenumbers are with the slab held still, so by the reduced mass the stretch of a bond to one of its atoms is too low, by up to about half where that atom is much the lighter. Reactants and products are each at their lowest found, and apart, from runs that aren't among those timed here. Atoms count as bonded within 1.22 times the sum of their covalent radii plus 0.1 Å, and hollows of different stacking aren't told apart.", "search": "The learned potential PET-MAD began 18 scans and 40 guesses with the bonds half made, and refined the lowest, which it also tried at 24 other places. Another learned potential climbed from 32 copies of the lowest tops. DFT tried 4 of the lowest paths, and a lower one may exist. Moves between sites and conformers are taken to be faster than the step. One calculator jumped between all these structures, which is the likely cause of any warning on its trajectory's energy.", "known_errors": ["Against 15 barriers of small molecules on Ru, Rh, Ir and NiAl, derived from measurements (three are those of functionals that match molecular beams, one of them RPBE), the mean absolute error was 0.41 eV (46% of the mean size) in rev-vdW-DF2, 0.50 (55%) in r²SCAN+rVV10, 0.35 (39%) in optB88-vdW and 0.16 (18%) in RPBE. On average rev-vdW-DF2 put the 7 from the gas 0.56 eV (77%) too low, the 5 splittings on the surface 0.29 eV (31%) too low and the 3 recombinations 0.28 eV (22%) too high. In rev-vdW-DF2, 29 differences between them of over 0.2 eV (0.87 on average) were 58% off, and 86% had the right sign. So rev-vdW-DF2 missed our pass mark (0.2 eV and 25%, with differences under 50% off and 85% right in sign). RPBE met it. Trends between faces are barely tested. No measured case had a halogen, a precursor or a large ligand, or was on Mo or a silicide.", "A random 162 steps were searched again on PET-MAD alone, about three times as hard and from another seed. In rev-vdW-DF2 its top was over 0.1 eV lower (about 14% of a typical barrier) in 24, and that much higher in 11. Only 10 of the lower ones were converged saddles that lead to the products, and those were at most 0.5 eV lower.", "As a test of the program alone, VASP made r²SCAN+rVV10 single points on the same structures for 1099 steps of smaller fragments without spin. Its barriers differed from our DFT code's by a mean 0.004 eV (0.6% of their mean size), and by at most 0.03."], "outcome": "The top is a saddle that was converged on DFT's forces, with a negative curvature along its mode. DFT relaxations from its two sides gave the structures before and after it. Those could stop at 0.05 eV/Å, so either may be a shelf and no true minimum.", "top_above_the_reactants_eV": {"rev-vdW-DF2": 1.04, "r²SCAN+rVV10": 1.31, "optB88-vdW": 0.91, "RPBE": 0.99, "range": "0.40 eV, 38% of their mean size (0.40 eV without RPBE)"}, "reaction_energy_eV": {"rev-vdW-DF2": -0.05, "r²SCAN+rVV10": 0.16, "optB88-vdW": -0.14, "RPBE": 0.06, "range": "0.30 eV, 293% of their mean size (0.30 eV without RPBE)", "signs": "differ"}, "rates": {"about": "By transition-state theory, at kT/h over the highest in free energy of the top and the two sides, with no tunnelling, diffusion or count of equivalent paths. Where two fragments meet, a constant is per site, and is to be multiplied by both coverages. The adsorbate's atoms vibrate harmonically on a rigid slab, with imaginary modes and those under 50 cm⁻¹ raised to that, which understates the entropy of what is loosely bound.", "°C": [200, 300, 400], "forward": {"rev-vdW-DF2_zero_point_change_to_the_top_eV": -0.16, "rev-vdW-DF2_prefactor_over_the_top_at_300_°C_per_s": "2.3e+12", "log10_rate_constant_per_s": {"rev-vdW-DF2": [2.9, 4.6, 5.8], "r²SCAN+rVV10": [0.0, 2.2, 3.8], "optB88-vdW": [4.3, 5.7, 6.8], "RPBE": [3.5, 5.1, 6.2], "range": [4.3, 3.5, 3.0], "range_without_RPBE": [4.3, 3.5, 3.0]}}, "backward": {"rev-vdW-DF2_zero_point_change_to_the_top_eV": 0.0, "rev-vdW-DF2_prefactor_over_the_top_at_300_°C_per_s": "1.0e+13", "log10_rate_constant_per_s": {"rev-vdW-DF2": [1.3, 3.4, 4.9], "r²SCAN+rVV10": [0.8, 3.0, 4.5], "optB88-vdW": [1.8, 3.8, 5.2], "RPBE": [3.1, 4.8, 6.1], "range": [2.3, 1.8, 1.6], "range_without_RPBE": [1.0, 0.8, 0.7]}}}, "in_rev-vdW-DF2": {"apart": {"CH3CH2CHC*": "C to 2 Al and 1 Ru; C to 1 Al", "CH3CHCHC*": "C to 3 Al and 1 Ru; C to 1 Al", "H*": "H to 1 Al"}, "along_the_path": {"before": {"eV_against_the_top_on_the_structures_mesh": -0.84, "parting_C4–H6_Å": 1.1, "bonded": "C to 2 Al"}, "top": {"eV_against_the_top_on_the_structures_mesh": 0.0, "parting_C4–H6_Å": 1.84, "bonded": "C to 2 Al; H to 1 Al"}, "after": {"eV_against_the_top_on_the_structures_mesh": -0.12, "parting_C4–H6_Å": 2.68, "bonded": "C to 2 Al; H to 1 Al"}}, "at_the_top": {"bonds_to_the_slab_Å": {"C1–Al(s)": [1.98, 2.0], "H6–Al(s)": [1.68]}, "own_bonds_Å": {"C1–C2": 1.4, "C2–C4": 1.39, "C4–C7": 1.5}, "bader_charge_e": -1.94, "bader_charges_e": {"C1": -1.36, "C2": -0.03, "C4": -0.02, "C7": 0.03}, "work_function_eV": {"clean": 3.36, "with_it": 3.59}, "largest_move_of_a_slab_atom_Å": 0.23, "wavenumbers_cm-1": "381i 62 116 155 165 238 272 337 389 468 632 647 838 898 941 990 1093 1205 1223 1301 1342 1361 1424 1434 1519 2903 2923 2982 3015 3038", "structure_Å": "C1 0.00 0.00 1.49; C2 0.72 -0.42 2.62; H3 1.55 0.20 3.01; C4 0.57 -1.67 3.21; H5 -0.33 -2.24 2.96; H6 1.35 -2.69 1.87; C7 1.34 -2.12 4.41; H8 2.30 -1.59 4.49; H9 0.76 -1.93 5.33; H10 1.54 -3.21 4.37; Al(s) -1.17 -0.97 0.20; Al(s) 0.40 1.39 0.15; Al(s) 1.31 -2.76 0.19"}}, "run_times": ["a search for a fragment's poses with the learned potential PET-MAD (94 atoms): 515 s on 16 vCPUs (AMD EPYC).", "a search for a step's saddles with the learned potential PET-MAD (94 atoms): 1,376 s on 16 vCPUs (AMD EPYC).", "rev-vdW-DF2 search for a saddle and its ends in our DFT code, with the learned potential PET-MAD choosing the steps, 2 runs (94 atoms): 1,069 to 2,360 s each on 16 vCPUs (AMD EPYC, Intel Xeon).", "rev-vdW-DF2 relaxation of a slab in our DFT code (84 atoms): 28 s on 16 vCPUs (AMD EPYC).", "rev-vdW-DF2 single point on a slab in our DFT code, with a search for lower electronic states, 3 runs (84 to 94 atoms): 16 to 263 s each on 16 vCPUs (AMD EPYC).", "r²SCAN+rVV10 single point on a slab in our DFT code, with a search for lower electronic states, 2 runs (84 to 94 atoms): 105 to 144 s each on 16 vCPUs (AMD EPYC).", "optB88-vdW single point on a slab in our DFT code, with a search for lower electronic states, 2 runs (84 to 94 atoms): 30 to 58 s each on 16 vCPUs (AMD EPYC).", "RPBE single point on a slab in our DFT code, with a search for lower electronic states, 2 runs (84 to 94 atoms): 25 to 44 s each on 16 vCPUs (AMD EPYC).", "searches for saddles and their ends with a learned potential, and not DFT (94 atoms): 11 s on one shared H100.", "rev-vdW-DF2 force constants of an adsorbate by finite differences in our DFT code, 2 runs (94 atoms): 458 to 577 s each on 16 vCPUs (AMD EPYC)."]}